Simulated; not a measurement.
{"formula": "MgHgSe2", "space_group": "P-4m2", "property": "point defect", "of": {"defect": "Al on Mg's site"}, "method": {"name": "r²SCAN+rVV10 supercell at one k-point, searched from several starting structures in PBEsol, corrected for its size, and set against HSE06's band edges", "program": "VASP 6.6.1, with our DFT code for the band edges and the permittivity, and pydefect 0.10.1 for the correction"}, "notes": ["Charges from +1 to −1 were calculated, in a supercell of 48 atoms whose images lie 11.3 Å apart. There, at one mean-value k-point, away from Γ, VASP relaxed ten defect structures with PBEsol, and then, with r²SCAN+rVV10, the best at each charge that the defect held. A relaxation stops, often at its first step in the second functional, once it is predicted to gain under 4 meV more in the first or 8 meV in the second, and that gain is counted. One that runs out of steps may have up to 50 meV left. The size correction (after Kumagai and Oba) uses a static permittivity of 10.6 to 14.7 by axis.", "Only the nearest neighbours are listed, so longer bonds may be left out.", "The remaining notes are on the crystal's structure and ground state.", "Without spin–orbit coupling, a narrow gap in r²SCAN+rVV10 of a compound of Sb, Te, Hg or Tl can be too wide as well as too narrow."], "caution": "Some of these results are doubtful; see the notes after them.", "values": {"host_band_gap_eV": 1.51, "stable_charges": [1, 0], "transition_levels": [{"charges": "+1/0", "above_valence_band_eV": 1.5, "below_conduction_band_eV": 0.01, "kind": "shallow donor"}], "formation_energy_with_fermi_level_at_valence_band_top_eV": {"+1": -1.14, "0": 0.36}, "formation_energy_with_fermi_level_in_mid_gap_eV": -0.38, "growth_for_these_energies": {"favours_the_defect": "most", "chemical_potentials_from_elements_at_0_K_eV": {"Al": -1.83, "Mg": -2.44}, "in_equilibrium_with": ["the phases into which the crystal would decompose, in its place", "elemental Hg", "solid HgSe from the Materials Project", "solid MgSe from the Materials Project", "solid HgAl₂Se₄ from the Materials Project"]}}, "structure": {"cell": {"a": 4.298, "c": 5.941}, "sites": [["Mg", "1a", 0, 0, 0], ["Hg", "1c", 0.5, 0.5, 0.5], ["Se", "2g", 0, 0.5, 0.2355]], "relaxed_in": "r²SCAN+rVV10", "starting_structure": "a guess, made by putting other elements into a structure that a learned potential had relaxed, and scaling its cell"}, "ground_state": {"method": "r²SCAN+rVV10", "program": "our DFT code", "energy_above_hull_meV_per_atom": 37, "magnetic_order": "none"}, "notes_on_the_results": {"notes": ["Aligned by the mean electrostatic potential, HSE06's valence-band top lies 0.28 eV below r²SCAN+rVV10's, and its conduction-band bottom 0.21 eV above r²SCAN+rVV10's, whose gap is 1.02 eV with the supercell's settings. These values leave out spin–orbit coupling, which narrows the ground state's gap by 0.10 eV. Unless it is said below, a deep level stays put while those edges move, so its depth changes by that edge's shift.", "The level (+1/0) is shallow: no deeper state of its electron was found by a search that began in PBEsol, and a hydrogen-like model with a calculated band mass of 0.13 free-electron masses binds it by roughly 0.01 eV.", "At a charge of +1, it has 4 Se at 2.42 Å, where Mg had 4 Se at 2.56 Å.", "These energies put the crystal 37 meV per atom above its competing phases of other formulas, so it is taken as level with them, which narrows the chemical potentials' range or fixes them.", "At a charge of −1 the extra electrons spread widely from each of the search's usual starting structures that settled in PBEsol, whose conduction band lies too low. So three distorted starting structures were relaxed again at a k-point where that band lies 0.69 eV higher. The lowest structure that kept those electrons localised was relaxed in r²SCAN+rVV10 at the usual k-point, and kept them there too.", "With the Fermi level at the valence-band top, the formation energy is 3.22 eV at a charge of −1. By these runs that charge is never stable, and in a larger cell the defect may not keep it.", "With the Fermi level less than 1.14 eV above the valence-band top its energy is below zero, so it would form until it had pushed the Fermi level back.", "Another form of this crystal is 2 meV per atom lower, so this one may be unstable to a distortion that this supercell can't hold."], "on_the_method": {"known_error": "Twenty donors' levels were 0.15 eV from measured ones on average, but the seven deeper than 0.1 eV were 0.4 off and the worst 1.4; formation energies were 0.5 eV off for Schottky and Frenkel pairs, nearly all in halides, and a like calculation of neutral oxygen vacancies was 0.8 eV off."}}, "run_times": {"this_property": ["Our DFT code, r²SCAN single point, 2 runs (4 atoms): 6 s (96 k-points) and 11 s (360 k-points) on 4 vCPUs (AMD EPYC).", "Our DFT code, r²SCAN single point with band energies, 2 runs (4 atoms, 96 k-points): 6 s (bands at 3 k-points) and 12 s (bands at 78 k-points) on 4 vCPUs (AMD EPYC).", "Our DFT code, HSE06 single point with band energies (4 atoms, 245 k-points, bands at 3 k-points): 43 s on 16 vCPUs (AMD EPYC).", "Our DFT code, r²SCAN single point with band energies (4 atoms, 245 k-points, bands at 4 k-points): 6 s on 4 vCPUs (AMD EPYC).", "Our DFT code, r²SCAN DFPT Γ-point phonons, permittivity and Born charges with their ground state (4 atoms, 192 k-points, 800-point k-mesh for the density and further k-points of its own for the field's response): 79 s on 4 vCPUs (AMD EPYC).", "Our DFT code, r²SCAN DFPT Γ-point phonons with their ground state (4 atoms, 768 k-points): 23 s on 16 vCPUs (AMD EPYC).", "pydefect, finite-size charge corrections, 10 runs: 2 to 3 s each on 4 vCPUs (AMD EPYC), summing to 23 s.", "Its runs, timed or not, include those on the perfect crystal, and any on an element, but not those behind its hull of competing phases."]}}